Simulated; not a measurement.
{"formula": "NiMnTe", "space_group": "F-43m", "property": "magnetocrystalline anisotropy and orbital moments", "method": {"name": "r²SCAN with spin–orbit coupling, by second variation with a local stand-in for r²SCAN's exchange–correlation kernel in the spins' response", "program": "dft", "known_error": "We haven't tested its orbital moments against measurements."}, "notes": ["Orbital moments are means over a site's atoms, within atomic spheres, in second variation, and positive where parallel to the atom's spin.", "The finest k-mesh has 729 points, with 43 empty bands and a smearing of 0.1 eV.", "The remaining notes are on the crystal's structure and ground state.", "r²SCAN can give a metal moments that are too large, or that the real one lacks, and can choose the wrong order.", "r²SCAN's large moments on Mn made several metals' volumes over 5% too large in our tests."], "caution": "The crystal's structure or ground state is in some doubt; see the notes after the results.", "structure": {"cell": {"a": 5.99}, "sites": [["Ni", "4a", 0, 0, 0], ["Mn", "4c", 0.25, 0.25, 0.25], ["Te", "4d", 0.75, 0.75, 0.75]], "relaxed_in": "r²SCAN", "starting_structure": "a calculated one from the Alexandria database"}, "values": {"anisotropy_constant_MJ_per_m3": null, "spin_magnetisation_T": 1.08, "orbital_moments_μB": {"spins along a": {"Ni": 0.028, "Mn": 0.016, "Te": -0.005}}}, "ground_state": {"method": "r²SCAN", "program": "dft", "energy_above_hull_meV_per_atom": 80, "magnetic_order": "ferromagnetic", "kind_of_order_is_decided_in_this_method": false}, "notes_on_the_results": {"notes": ["Spin–orbit coupling is added to the collinear state by second variation. In r²SCAN the spin moments within atomic spheres are Ni 0.53, Mn 4.12, Te 0.11 μB.", "The crystal and its order are cubic, so to second order in the coupling no direction is favoured. The fourth-order constant that is left isn't calculated. In a metal it is usually some hundredths of a MJ/m³, but can be much more where an atom has a large orbital moment.", "The remaining notes are on the crystal's structure and ground state.", "The magnetic order is undecided, since the lowest states are too close to rank with confidence.", "The ground state's bands, in r²SCAN, touch or overlap only slightly, and that functional can close a real gap."]}, "run_times": {"this_property": ["r²SCAN single point with force-theorem magnetic anisotropy (3 atoms, 9×9×9 k-mesh, spin-polarised): 29 s on 4 vCPUs (Intel Xeon)."]}}